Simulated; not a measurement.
{"formula": "Au12Zn3In", "space_group": "P4/mmm", "property": "optical response and colour of a metal", "method": {"name": "r²SCAN", "program": "dft", "known_error": "In our tests on 21 metals, its reflectance near 633 nm missed the measured one by 4 percentage points in the median, but by 19 to 28 in copper, TiN and AuAl₂, and in an earlier test by 38 in VN."}, "notes": ["The spectrum is that of independent particles, without local fields or spin–orbit coupling. The free electrons' damping isn't calculated, but taken as 0.1 eV. The transitions between bands are smeared by 0.1 eV, and their lifetimes, which would smooth peaks and dips, are left out.", "A reflectance is a flat surface's at normal incidence, and the colour is that of its mirror reflection in daylight. They and ε are means over polarisations. The film is free-standing and has that mean ε, and the sunlight is AM1.5G. The sphere is far smaller than the wavelength, and a value for a range is a mean over photon energy.", "r²SCAN puts the filled d bands of Au too high, so any transitions from them begin too low, in a true metal by some tenths of an eV.", "The lowest plasmon is taken as the first energy at which ε₁ rises through zero with an ε₂ under 2, or under 5 if that zero is sharp."], "values": {"unscreened_plasma_energy_of_free_electrons_eV": 7.34, "least_unscreened_plasma_energy_over_polarisations_eV": 6.56, "polarisation_of_plasmon_and_onset": "across c", "lowest_plasmon_eV": null, "interband_onset_eV": null, "reflectance_percent": {"450 nm": 54, "550 nm": 58, "633 nm": 70, "650 nm": 73}, "permittivity_at_633_nm": {"ε1": -9.7, "ε2": 8.1}, "interband_ε2": {"0.5 eV": 64, "0.75 eV": 25, "1 eV": 12, "1.25 eV": 6.6, "1.5 eV": 4.4, "2 eV": 7.6, "3 eV": 9.5, "5 eV": 4.9}, "plasmonic_quality_−ε1/ε2_at_633_nm": 1.2, "colour_CIELAB": {"L*": 82, "a*": 6, "b*": 6, "C*": 8}, "sunlight_absorbed_by_an_opaque_piece_percent": 22, "daylight_through_a_10_nm_film_percent": 39, "width_of_hyperbolic_range_eV": 0.0, "absorption_of_a_small_sphere_in_water_um2_per_um3": {"400 to 700 nm": 24, "700 to 1350 nm": 1.8}, "mean_interband_ε2_from_800_to_2500_nm": 18}, "structure": {"cell": {"a": 4.111, "c": 16.195}, "sites": [["Au", "1a", 0, 0, 0], ["Au", "1b", 0, 0, 0.5], ["Au", "2g", 0, 0, 0.2436], ["Au", "4i", 0, 0.5, 0.1219], ["Au", "4i", 0, 0.5, 0.3665], ["Zn", "1c", 0.5, 0.5, 0], ["Zn", "2h", 0.5, 0.5, 0.2453], ["In", "1d", 0.5, 0.5, 0.5]], "relaxed_in": "r²SCAN", "starting_structure": "a calculated one from the Alexandria database"}, "ground_state": {"method": "r²SCAN", "program": "dft", "energy_above_hull_meV_per_atom": 29, "magnetic_order": "none"}, "notes_on_the_results": {"notes": ["The free electrons' plasma energy is 7.34 eV (7.7 across c and 6.6 along c). The plasmon is given for light polarised across c, where the crystal conducts best. That polarisation's ε₁ first rises through zero at 5.50 eV, but with an ε₂ of 4.4 that is too damped to count as a plasmon. With such a loss a zero counts only if its width is under a fifth of its energy, and this one's width is 4.22 eV. That polarisation has no plasmon up to 23 eV.", "Up to 8 eV, the mean ε₂ of the transitions between bands has a local peak of 10 at 2.6 eV. For light polarised across c, the ε₂ of the transitions between bands is already over 1 at 0.3 eV, the lowest energy that is looked at, so no onset is given.", "The absorption of a small sphere of it in water has no strong, clear peak between 0.5 and 5 eV, but rises to 81 μm² per μm³ by 5 eV. The sphere's plasmon needs ε₁ near −3.5 and a small ε₂."]}, "run_times": {"this_property": ["r²SCAN single point with independent-particle optics (16 atoms, 256 k-points, 128-point k-mesh for the optics, 225 bands, k·p interpolation between the k-points): 5.8 min on 4 vCPUs (Intel Xeon)."]}}